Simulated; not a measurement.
{"formula": "Sb2Se3", "space_group": "P2_1/c", "property": "band gap", "method": {"name": "HSE06, without phonons or spin–orbit coupling, but for the values that name the coupling", "program": "dft", "known_error": "In our tests on 150 semiconductors to which it gave 1 to 4 eV, HSE06 missed the measured gap by 0.3 eV on average, and was up to about 1 eV too narrow in ionic ones."}, "notes": ["HSE06's band edges were sought on its k-mesh, at points where the ground state's bands lie at or near their edges, and where its own levels pointed to a narrower gap. So a place that symmetry doesn't fix is usually taken from those bands, and is only rough.", "The change that spin–orbit coupling makes to the gap is from HSE06 made self-consistent with it.", "In our tests on 16 gaps under 4 eV, HSE06 with the coupling was 0.2 eV narrower than measured on average, and it can be 1 eV narrower in an ionic crystal.", "Coordinates of k are in the reciprocal axes of the conventional cell."], "caution": "The crystal's structure or ground state is in some doubt; see the notes after the results.", "values": {"band_gap_eV": 1.46, "gap_type": "indirect", "valence_top_at": "near k = (0.25, 0, −0.25)", "conduction_bottom_at": "Γ", "least_direct_gap_eV": 1.62, "least_direct_gap_at": "Γ", "band_gap_with_spin_orbit_eV": 1.41, "least_direct_gap_with_spin_orbit_eV": 1.57}, "measured": ["Measured on Sb2Se3 (Pnma): band gap 1.15 eV.", "Measured on Sb2Se3 (phase not stated): band gap 1.2 eV (direct, approximate value).", "Measured on Sb2Se3 (orthorhombic, Pnma): smallest direct gap 1.17 eV (298 K).", "Measured on Sb2Se3 (phase not stated): smallest direct gap 1.17 eV (polycrystal, stoichiometric)."], "structure": {"cell": {"a": 4.282, "b": 10.232, "c": 13.724, "beta": 107.64}, "sites": [["Sb", "4e", 0.0932, 0.1746, 0.4886], ["Sb", "4e", 0.3639, 0.1816, 0.76], ["Se", "4e", 0.0968, 0.606, 0.6015], ["Se", "4e", 0.3455, 0.0909, 0.345], ["Se", "4e", 0.4089, 0.7021, 0.3798]], "relaxed_in": "r²SCAN+rVV10", "starting_structure": "a calculated one from the Open Quantum Materials Database"}, "ground_state": {"method": "r²SCAN+rVV10", "program": "dft", "energy_above_hull_meV_per_atom": 25, "band_gap_eV": 1.12, "band_gap_with_spin_orbit_eV": 1.08, "magnetic_order": "none"}, "notes_on_the_results": {"notes": ["The remaining notes are on the crystal's structure and ground state.", "The crystal lies 25 meV per atom above another structure of this formula, a measured one (COD 1537807) in space group Pnma, whose strongest bonds, judged by their lengths, form chains."]}, "run_times": {"this_property": ["HSE06 single point with band energies (20 atoms, 32 k-points, bands at 6 k-points): 67 s on 32 vCPUs (AMD EPYC).", "HSE06 single point with band energies (20 atoms, 6 k-points, bands at 1 k-point): 29 s on 16 vCPUs (AMD EPYC).", "HSE06+SOC single point with band energies (20 atoms, 6 k-points, bands at 1 k-point): 2.5 min on 32 vCPUs (AMD EPYC).", "Together these used 2.1 vCPU-hours."]}}